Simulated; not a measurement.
{"formula": "K5AuAs2", "space_group": "P6_3/mmc", "property": "Seebeck coefficient against doping and temperature", "of": {"carriers": "holes"}, "method": {"name": "Boltzmann equation at a constant relaxation time, on r²SCAN's bands with spin–orbit coupling and without rVV10", "program": "The DFT code and BoltzTraP2 26.3.1", "known_error": "In our tests on 18 doped crystals with gaps under 1 eV in r²SCAN, it missed 76 measured coefficients by 24 μV/K in the median, and nine in ten by under 100. Our checks add no k-points between the lines that a note describes, so a value can occasionally be off by several times what they show, above all where many bands cross near an edge, as in a supercell."}, "notes": ["Each mass is that of one parabolic band with as many holes and the same conductivity or Seebeck coefficient. Those are of the holes alone, and count the undoped crystal's own among them.", "The values without an axis are for grains of all orientations side by side.", "While one sign of carrier conducts, the coefficient depends on how the relaxation time changes with energy, and not on its length. The second set of values has scattering in proportion to the density of states, which in doped crystals missed measurements by more, nearly always falling short, and sometimes had the wrong sign.", "The highest power factor is sought among the dopings of 10¹⁷ to 10²¹ per cm³ that give the coefficient the carriers' own sign, and leave the Fermi level within 0.5 eV of the gap.", "Doping only moves the Fermi level in the static crystal's bands, which is crude at 10²¹ per cm³. Phonon drag and polarons are left out, and whether the crystal can be so doped or so heated isn't calculated."], "caution": "Some of these results are doubtful; see the notes after them.", "values": {"net_doping_per_cm3": [1e+18, 1e+19, 1e+20, 1e+21], "seebeck_coefficient_microvolt_per_K": {"300 K": [741, 543, 347, 154], "600 K": [556, 581, 385, 183], "900 K": [-362, 127, 391, 196]}, "seebeck_coefficient_with_scattering_by_density_of_states_microvolt_per_K": {"300 K": [632, 434, 247, 127], "600 K": [-657, 411, 384, 208], "900 K": [-394, -487, 114, 229]}, "seebeck_coefficient_by_axis_microvolt_per_K": {"a": {"300 K": [757, 559, 363, 168], "600 K": [637, 592, 395, 192], "900 K": [-306, 261, 400, 201]}, "c": {"300 K": [694, 496, null, null], "600 K": [256, null, null, null], "900 K": [-430, -228, null, null]}}, "conductivity_over_relaxation_time_1e18_per_ohm_m_s": {"300 K": [0.0072, 0.072, 0.71, 6.3], "600 K": [0.0061, 0.052, 0.52, 4.8], "900 K": [0.13, 0.074, 0.43, 4.0]}, "conductivity_over_relaxation_time_by_axis_1e18_per_ohm_m_s": {"a": {"300 K": [0.008, 0.08, 0.8, 7.5], "600 K": [0.0072, 0.065, 0.65, 6.1], "900 K": [0.11, 0.08, 0.55, 5.2]}, "c": {"300 K": [0.0055, 0.055, null, null], "600 K": [0.004, null, null, null], "900 K": [0.18, 0.061, null, null]}}, "undoped_seebeck_coefficient_microvolt_per_K": {"600 K": -540, "900 K": -375}, "undoped_seebeck_coefficient_with_scattering_by_density_of_states_microvolt_per_K": {"600 K": -574, "900 K": -373}, "undoped_seebeck_coefficient_by_axis_microvolt_per_K": {"a": {"600 K": -493, "900 K": -338}, "c": {"600 K": -598, "900 K": -420}}, "undoped_conductivity_over_relaxation_time_1e18_per_ohm_m_s": {"600 K": 0.0094, "900 K": 0.17}, "undoped_conductivity_over_relaxation_time_by_axis_1e18_per_ohm_m_s": {"a": {"600 K": 0.0077, "900 K": 0.14}, "c": {"600 K": 0.013, "900 K": 0.23}}, "undoped_carriers_of_each_sign_per_cm3": {"600 K": 9.8e+16, "900 K": 1.9e+18}, "fermi_level_below_the_valence_band_top_eV": {"300 K": [-0.15, -0.09, -0.03, 0.04], "600 K": [-0.36, -0.24, -0.12, 0.01], "900 K": [-0.52, -0.41, -0.23, -0.04]}, "conductivity_mass_in_electron_masses": {"300 K": [3.9, 3.9, 4.0, 4.5], "600 K": [5.4, 5.4, 5.4, 5.9], "900 K": [6.6, 6.6, 6.6, 7.1]}, "seebeck_mass_in_electron_masses": {"300 K": [6.8, 6.8, 6.9, 6.4], "600 K": [4.7, 4.7, 4.6, 4.1], "900 K": [3.5, 3.5, 3.5, 3.1]}, "highest_power_factor_over_relaxation_time_1e10_W_per_m_K2_s": {"300 K": 16, "600 K": 16, "900 K": 15}, "doping_at_that_power_factor_per_cm3": {"300 K": 7e+20, "600 K": 9e+20, "900 K": 1e+21}, "seebeck_coefficient_at_that_power_factor_microvolt_per_K": {"300 K": 184, "600 K": 197, "900 K": 200}, "gap_of_these_bands_eV": 0.73}, "structure": {"cell": {"a": 5.676, "c": 19.194}, "sites": [["K", "2c", "1/3", "2/3", 0.25], ["K", "4e", 0, 0, 0.1484], ["K", "4f", "1/3", "2/3", 0.0494], ["Au", "2d", "1/3", "2/3", 0.75], ["As", "4f", "1/3", "2/3", 0.6207]], "relaxed_in": "r²SCAN+rVV10", "starting_structure": "a measured one from the Crystallography Open Database"}, "ground_state": {"method": "r²SCAN+rVV10", "program": "dft", "energy_above_hull_meV_per_atom": 0, "magnetic_order": "none"}, "notes_on_the_results": {"notes": ["The undoped crystal's own electrons and holes change the coefficient by 10 μV/K or more up to 10¹⁸ per cm³ at 600 K and up to 10¹⁹ at 900 K, and the second set's often at heavier doping and lower temperature too. Those values, of which some even have their sign reversed, hang on the gap, and on giving electrons and holes the same relaxation time. r²SCAN usually makes a gap too narrow. HSE06 gives these bands a gap of 1.00 eV.", "The bands have a gap of 0.73 eV, against a gap of 0.79 eV without spin–orbit coupling.", "The sums count the calculated bands' states within 1.2 eV of the band edges, with BoltzTraP2's limit on the Fermi function's argument (fd._FD_XMAX) set to 60. For the second set, our script finds the mean squared velocity at each energy in bins of 0.005 meV, on up to eight randomly shifted k-meshes.", "BoltzTraP2 interpolated the bands from 180 k-points that symmetry leaves distinct, and misses further points near the edges by about 1 meV. The crystal's lattice planes lie up to 19.2 Å apart, so each k-point near a band edge was put on a line of 16 across the zone, at right angles to those planes. As a check, the sums were repeated with lines of half as many, and with a Fourier series that is smoother from one line to the next, each time with other random shifts. That changes the given tables of Seebeck coefficients and conductivities by 5% or less, with a coefficient's size taken as at least 86 μV/K and at most 500. Any that it changes by over 5%, or doesn't give, is null, as is an axis's coefficient wherever its conductivity is. So is any mass or power factor that rests on one, or itself changes by over 10%, or whose best doping isn't settled.", "The undoped values hang on the gap, and the coefficient above all on the assumption that electrons and holes have the same relaxation time. At 600 K they hold only for a perfect crystal, since a real one's defects can outnumber so few carriers. At 300 K so few carriers cross the gap that they aren't given.", "The remaining notes are on the crystal's structure and ground state.", "At its size, the gap in r²SCAN+rVV10 is typically 20 to 40% too narrow, by our tests, and can be under half the real one."]}, "run_times": {"this_property": ["r²SCAN single point, 2 runs (16 atoms): 13 s (32 k-points) and 23 s (98 k-points) on 4 vCPUs (AMD EPYC).", "r²SCAN single point with band energies (16 atoms, 72 k-points, bands at 47 k-points): 14 s on 16 vCPUs (AMD EPYC).", "r²SCAN single point with band energies (16 atoms, 72 k-points, bands at 13 k-points): 30 s on 4 vCPUs (AMD EPYC).", "r²SCAN+SOC single point with band energies, 3 runs (16 atoms, 50 k-points): from 14 s (bands at 21 k-points) to 27 s (bands at 51 k-points) on 16 vCPUs, summing to 61 s.", "r²SCAN+SOC single point with band energies (16 atoms, 50 k-points, bands at 122 k-points): 3.3 min on 16 vCPUs (Intel Xeon).", "BoltzTraP2, band interpolation and Boltzmann transport, 3 runs (16 atoms, 11 bands): from 6 s (100 irreducible k-points) to 13 s (180 irreducible k-points) on 4 vCPUs (AMD EPYC), summing to 31 s.", "Together these used 80 vCPU-minutes."]}}